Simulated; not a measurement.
{"formula": "K2CaGeCl6", "space_group": "R3", "property": "Bader charges", "method": {"name": "r²SCAN+rVV10, with Bader's analysis of the density", "program": "our DFT code", "known_error": "In our tests on over 100 crystals, our DFT code's and VASP's mean charges of an element differed by 0.01 e in the median, and by about 0.3 e at most, in perchlorates, where our DFT code's match a calculation with all the electrons."}, "notes": ["A Bader charge is not an oxidation state: in a salt it's usually smaller, and in an alloy it also counts how the atoms share the space.", "Our own script averages the atoms' charges, and gives any maximum of the density on a bond between two like atoms of a non-metal or metalloid to those atoms.", "The remaining notes are on the crystal's structure and ground state.", "The gap of a halide in r²SCAN+rVV10 is typically 25 to 35% too narrow, by our tests."], "structure": {"cell": {"a": 7.398, "c": 17.772}, "sites": [["K", "3a", 0, 0, 0], ["K", "3a", 0, 0, 0.4977], ["Ca", "3a", 0, 0, 0.7307], ["Ge", "3a", 0, 0, 0.2302], ["Cl", "9b", 0.0829, 0.338, 0.308], ["Cl", "9b", 0.0871, 0.7418, 0.8096]], "relaxed_in": "r²SCAN+rVV10", "starting_structure": "a calculated one from the Alexandria database"}, "values": {"mean_charges_e": {"K": 0.88, "Ca": 1.58, "Ge": 1.22, "Cl": -0.76}, "mean_basin_volumes_Å3": {"K": 22.8, "Ca": 12.9, "Ge": 16.1, "Cl": 34.4}}, "ground_state": {"method": "r²SCAN+rVV10", "program": "our DFT code", "energy_above_hull_meV_per_atom": 56, "magnetic_order": "none"}, "run_times": {"this_property": ["Our DFT code, r²SCAN+rVV10 single point with Bader charges (10 atoms, 5×5×5 k-mesh): 33 s on 4 vCPUs (Intel Xeon)."]}}